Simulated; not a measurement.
{"formula": "Rh2TiIn", "space_group": "P4/mmm", "property": "relaxed structure and formation energy", "method": {"name": "r²SCAN", "program": "dft", "known_error": "On alloys and other crystals with few anions or none in our tests, it missed measured formation enthalpies by 0.05 eV per atom and volumes by 1.5% on average. Its competing phases and elements may have used any of our builds. Put on one zero, their energies agreed within 0.13 meV per atom in nine of ten, but about one magnetic run in fifty ended in another state."}, "notes": ["A learned potential took the relaxation's first steps, and DFT finished it. No distortion of lower symmetry was looked for, except any that an order of spins or orbitals brings, so the crystal may be unstable against one.", "The hull is built from a list of measured and predicted phases of these elements, in the same method. Most of those were relaxed by a learned potential and then loosely by DFT, which in a few left the potential's cell as it was.", "In our tests the cohesive energies of 22 transition metals missed by 0.4 eV per atom on average, and a compound carries its elements' errors in proportion.", "The states at the Fermi level are averaged over about 0.1 eV.", "The formation energy is relative to fcc Rh, ω-Ti (lower in r²SCAN than its usual form) and tetragonal In."], "structure": {"cell": {"a": 3.062, "c": 6.697}, "sites": [["Rh", "2g", 0, 0, 0.222], ["Ti", "1c", 0.5, 0.5, 0], ["In", "1d", 0.5, 0.5, 0.5]], "relaxed_in": "r²SCAN", "before_relaxation": {"source": "a calculated one from the Alexandria database", "space_group": "P4/mmm", "cell": {"a": 3.105, "c": 6.665}, "sites": [["Rh", "2g", 0, 0, 0.2219], ["Ti", "1c", 0.5, 0.5, 0], ["In", "1d", 0.5, 0.5, 0.5]]}}, "values": {"formation_energy_eV_per_atom": -0.735, "energy_above_hull_meV_per_atom": 39, "cohesive_energy_eV_per_atom": 5.23, "band_gap_eV": 0.0, "states_at_fermi_level_per_eV_per_atom": 0.58, "unenhanced_sommerfeld_coefficient_mJ_per_K2_per_mol_of_atoms": 1.36, "density_g_per_cm3": 9.74, "volume_Å3_per_atom": 15.7, "magnetic_order": "none", "dimensions_of_bonding": 3, "is_polar": false, "nearest_neighbours_Å": {"Rh–Ti": 2.63, "Rh–In": 2.86}, "neighbours": {"Rh": "4 Ti at 2.63 Å, 4 In at 2.86 Å and 5 Rh (1 at 2.97 and 4 at 3.06 Å)", "Ti": "8 Rh at 2.63 Å and 4 Ti at 3.06 Å", "In": "8 Rh at 2.86 Å and 4 In at 3.06 Å"}, "shortest_distances_of_other_pairs_Å": {"Ti–In": 3.35}, "lowest_mixture_of_other_formulas": [{"formula": "TiRh3In2", "space_group": "Cmmm", "share_of_atoms": 0.45, "formation_energy_eV_per_atom": -0.678, "structure_is_from": "Alexandria"}, {"formula": "Ti2Rh3In2", "space_group": "R-3m", "share_of_atoms": 0.35, "formation_energy_eV_per_atom": -0.731, "structure_is_from": "Alexandria"}, {"formula": "Ti3Rh5", "space_group": "Pbam", "share_of_atoms": 0.2, "formation_energy_eV_per_atom": -0.838, "structure_is_from": "the Materials Project"}], "energy_above_that_mixture_meV_per_atom": -7}, "notes_on_the_results": {"notes": ["The crystal lies 39 meV per atom above another structure of this formula, one from OQMD in space group I4/mmm. That structure has a formation energy of −0.773 eV per atom and 15.5 Å³ per atom, and is listed with 4 atoms in its primitive cell. On its own mesh of k-points, that structure's gap is zero in r²SCAN.", "No lower state came from starting with parallel or opposed spins."]}, "run_times": {"relaxation_and_ground_state": ["The learned potential PET-MAD, first guess at the structure, which DFT may not use (4 atoms): 12 s on 4 vCPUs (AMD EPYC).", "r²SCAN single point, 11 runs: from 4 s (4 atoms, 486 k-points, light settings) to 11 s (8 atoms, 256 k-points, spin-polarised, light settings) on 4 vCPUs (AMD EPYC), summing to 80 s.", "r²SCAN relaxation (4 atoms, 576 k-points, 6 steps): 10 s on 4 vCPUs (AMD EPYC).", "r²SCAN relaxation (4 atoms, 3,150 k-points, 6 steps): 10 s on 16 vCPUs (AMD EPYC).", "r²SCAN single point with band energies (4 atoms, 648 k-points, bands at 306 k-points): 8 s on 4 vCPUs (AMD EPYC).", "Together these used 10 vCPU-minutes."]}}